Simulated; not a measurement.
{"formula": "C8H6Cu2I2N2", "space_group": "P2_1/c", "property": "spin–orbit splittings at the band edges", "method": {"name": "r²SCAN with spin–orbit coupling", "program": "dft", "known_error": "In our tests on 11 semiconductors with no atom heavier than tellurium, r²SCAN's split-off energies were typically 5% under the measured ones (in Carrier and Wei, arXiv:cond-mat/0403409), while its gaps are usually too narrow, and its spin splittings have had only one test against measurement (Sakano et al., arXiv:1205.3005)."}, "notes": ["The bands, and so the gap, were made self-consistent with spin–orbit coupling, with no atom moved.", "The crystal has an inversion, which with time reversal keeps every level twofold, so no band's spins are split.", "Coordinates of k are in the reciprocal axes of the conventional cell.", "The remaining notes are on the crystal's structure and ground state.", "r²SCAN binds monovalent Cu in halides too weakly against divalent Cu and the metal, by 0.3 to 0.5 eV for each Cu atom in our tests against measurement. So it makes the real CuCl, CuBr and CuI unstable, and halides with less Cu too stable.", "r²SCAN+rVV10 puts Cu's and Ag's filled d levels too high, so such a compound's gap is typically 0.6 to 1.1 eV too narrow, and can close."], "structure": {"cell": {"a": 4.294, "b": 17.398, "c": 14.186, "beta": 104.03}, "sites": [["Cu", "4e", 0.1527, 0.0591, 0.3108], ["Cu", "4e", 0.2366, 0.6724, 0.2539], ["C", "4e", 0.0079, 0.1717, 0.7948], ["C", "4e", 0.0392, 0.0914, 0.7796], ["C", "4e", 0.228, 0.2084, 0.8711], ["C", "4e", 0.2928, 0.051, 0.8408], ["C", "4e", 0.4023, 0.5962, 0.8489], ["C", "4e", 0.43, 0.6753, 0.8347], ["C", "4e", 0.4707, 0.1673, 0.9304], ["C", "4e", 0.5039, 0.0881, 0.915], ["N", "4e", 0.1732, 0.5538, 0.7934], ["N", "4e", 0.2317, 0.7135, 0.7642], ["H", "4e", 0.2024, 0.2304, 0.381], ["H", "4e", 0.3201, 0.5096, 0.3271], ["H", "4e", 0.3003, 0.5564, 0.5385], ["H", "4e", 0.3584, 0.696, 0.5115], ["H", "4e", 0.3776, 0.2076, 0.618], ["H", "4e", 0.4239, 0.0672, 0.5939], ["I", "4e", 0.1761, 0.1294, 0.1468], ["I", "4e", 0.2376, 0.6036, 0.0863]], "relaxed_in": "r²SCAN+rVV10", "starting_structure": "a measured one from the Crystallography Open Database"}, "values": {"r²SCAN_gap_without_the_coupling_eV": 0.9, "r²SCAN_gap_with_the_coupling_eV": 0.84, "valence_top_at": "zone-boundary point k = (0, 0.5, 0.5)", "conduction_bottom_at": "Γ", "valence_spin_splitting_meV": 0, "valence_spin_splitting_coefficient_α_eV_Å": 0, "conduction_spin_splitting_meV": 0, "conduction_spin_splitting_coefficient_α_eV_Å": 0}, "ground_state": {"method": "r²SCAN+rVV10", "program": "dft", "energy_above_hull_meV_per_atom": 208, "magnetic_order": "none"}, "notes_on_the_results": {"notes": ["Without the coupling, neither edge is a threefold level that lies clear of the other bands, so no split-off energy is given."]}, "run_times": {"this_property": ["r²SCAN single point, 2 runs (80 atoms): 29 s (10 k-points) and 38 s (48 k-points) on 16 vCPUs (Intel Xeon).", "r²SCAN single point with band energies, 2 runs (80 atoms, 24 k-points): 40 s (bands at 20 k-points) and 70 s (bands at 67 k-points) on 16 vCPUs.", "r²SCAN+SOC single point with band energies (80 atoms, 16 k-points, with a search for the band edges over many further k-points): 1.9 min on 16 vCPUs (Intel Xeon).", "Together these used 78 vCPU-minutes."]}}